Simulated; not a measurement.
{"formula": "Ba2SrTeO6", "space_group": "R-3", "property": "dielectric response", "method": {"name": "r²SCAN perturbation theory, at 0 K", "program": "dft", "known_error": "In our tests against measurements, in r²SCAN, electronic permittivities of main-group and closed-shell compounds were typically 4% too high (65 crystals), and static ones under 20 were 4% off (85, mostly measured at room temperature)."}, "notes": ["The indices and the reflectance, at normal incidence, hold well below the gap and above the vibrations, and the polarisability is by Clausius and Mossotti's relation. A single permittivity is a mean over directions, and the single index and the reflectance follow from the mean electronic permittivity. The principal indices are listed lowest first, and the birefringence is their spread.", "Tensors have x along a and y in the plane of a and b, and a Born tensor is that of the atom at its site's listed position, with a row for each direction of the field.", "The listed frequencies are harmonic, at Γ and transverse, with each degenerate set given once. Stability away from Γ wasn't calculated.", "The values leave out spin–orbit coupling.", "The remaining notes are on the crystal's structure and ground state.", "The gap in r²SCAN is typically 20 to 30% too narrow, by our tests."], "structure": {"cell": {"a": 6.113, "c": 14.745}, "sites": [["Ba", "6c", 0, 0, 0.2516], ["Sr", "3a", 0, 0, 0], ["Te", "3b", 0, 0, 0.5], ["O", "18f", 0.0399, 0.4721, 0.2422]], "relaxed_in": "r²SCAN", "starting_structure": "a calculated one from the Materials Project"}, "values": {"static_permittivity": 16.5, "electronic_permittivity": 3.63, "ionic_permittivity": 12.9, "refractive_index": 1.91, "principal_refractive_indices": [1.898, 1.91, 1.91], "birefringence": 0.013, "reflectance_below_the_gap": 0.097, "electronic_polarisability_Å3_per_formula_unit": 17.8, "static_permittivity_tensor": [[15.0, 0, 0], [0, 15.0, 0], [0, 0, 19.5]], "electronic_permittivity_tensor": [[3.65, 0, 0], [0, 3.65, 0], [0, 0, 3.6]], "born_charges_e": [{"site": "Ba", "mean": 2.69, "tensor": [[2.73, 0.04, 0], [-0.04, 2.73, 0], [0, 0, 2.61]]}, {"site": "Sr", "mean": 2.78, "tensor": [[2.82, -0.13, 0], [0.13, 2.82, 0], [0, 0, 2.69]]}, {"site": "Te", "mean": 4.9, "tensor": [[4.88, -0.07, 0], [0.07, 4.88, 0], [0, 0, 4.96]]}, {"site": "O", "mean": -2.18, "tensor": [[-2.22, -0.3, 0.36], [-0.34, -2.16, 0.32], [0.38, 0.31, -2.15]]}], "infrared_active_frequencies_cm-1": [95, 114, 185, 193, 248, 286, 363, 372, 631, 636], "permittivity_that_each_adds": [3.66, 4.04, 0.87, 1.88, 0.02, 0.0, 0.54, 1.21, 0.23, 0.44], "other_optical_frequencies_cm-1": [35, 90, 108, 145, 382, 396, 595, 727], "highest_polar_longitudinal_frequency_cm-1": 712}, "ground_state": {"method": "r²SCAN", "program": "dft", "energy_above_hull_meV_per_atom": 0, "magnetic_order": "none"}, "notes_on_the_results": {"notes": ["Of the 12.9 that the ions add to the mean permittivity, 4.04 comes from the vibration at 114 cm⁻¹ (kinetic energy 52% Ba, 20% Te and 18% O), 3.66 from that at 95 cm⁻¹ (52% Ba, 23% O and 19% Te) and 1.88 from that at 193 cm⁻¹ (73% Sr and 18% O). The polar vibrations' mean frequency, weighted by what each adds and taken over inverse squares, is 127 cm⁻¹.", "The lowest optical vibration's kinetic energy is 91% O, and the highest one's 100% O.", "The structure's symmetry forbids piezoelectricity."]}, "run_times": {"this_property": ["r²SCAN DFPT Γ-point phonons, permittivity and Born charges with their ground state (10 atoms, 4×4×4 k-mesh, 4×4×4 k-mesh for the field's response in a reduced basis): 87 s on 16 vCPUs (AMD EPYC)."]}}